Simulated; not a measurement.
{"formula": "CsRb3P2O7", "space_group": "C2/m", "property": "effective masses", "method": {"name": "r²SCAN without spin–orbit coupling or phonons, as the bare bands' conductivity masses, averaged over each edge's carriers at 300 K", "program": "The DFT code and BoltzTraP2 26.3.1", "known_error": "We have no test on bands as narrow as its holes', whose masses depend strongly on the functional, and whose real carriers often hop as small polarons, while in our tests the electrons' masses of 12 semiconductors were 8% off HSE06's."}, "notes": ["A carrier's mass is the harmonic mean over directions.", "The distance to the next band is the least at one k-point, among the states within 0.1 eV of the edge.", "Coordinates of k are in the reciprocal axes of the conventional cell.", "The remaining notes are on the crystal's structure and ground state.", "The gap in r²SCAN is typically 20 to 30% too narrow, by our tests."], "values": {"electron_mass_mₑ": 0.45, "electron_masses_by_direction_mₑ": {"at 3° from [101]": 0.41, "along b": 0.46, "at 21° from c": 0.48}, "electron_density_of_states_mass_mₑ": 0.45, "effective_density_of_conduction_states_at_300_K_per_cm3": 7.5e+18, "conduction_bottom_at": "Γ", "distance_to_the_next_conduction_band_eV": 1.29, "hole_mass_mₑ": 6.6, "hole_masses_by_direction_mₑ": {"at 17° from a": 4.5, "along b": 5.5, "at 17° from the normal to the ab plane": 20}, "hole_density_of_states_mass_mₑ": 6.9, "effective_density_of_valence_states_at_300_K_per_cm3": 4.6e+20, "valence_top_at": "zone-boundary point k = (0, 0, 0.5)", "distance_to_the_next_valence_band_eV": 0.03}, "structure": {"cell": {"a": 10.385, "b": 6.55, "c": 7.264, "beta": 105.52}, "sites": [["Cs", "2a", 0, 0, 0], ["Rb", "2c", 0, 0, 0.5], ["Rb", "4i", 0.3255, 0, 0.2982], ["P", "4i", 0.3783, 0, 0.8004], ["O", "2b", 0, 0.5, 0], ["O", "4i", 0.2486, 0, 0.8583], ["O", "8j", 0.0995, 0.3081, 0.3063]], "relaxed_in": "r²SCAN", "starting_structure": "a calculated one from the Open Quantum Materials Database"}, "ground_state": {"method": "r²SCAN", "program": "dft", "energy_above_hull_meV_per_atom": 13, "magnetic_order": "none"}, "run_times": {"this_property": ["r²SCAN single point with band energies, 5 runs (13 atoms, 48 k-points): from 5 s (bands at 69 k-points) to 8 s (bands at 320 k-points) on 16 vCPUs, summing to 33 s.", "BoltzTraP2, band interpolation and Boltzmann transport (13 atoms, 5 bands, 422 irreducible k-points): 6 s on 4 vCPUs (Intel Xeon).", "Together these used 9.2 vCPU-minutes."]}}